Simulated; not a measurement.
{"formula": "SrGeMoO5", "space_group": "C2/c", "property": "phonon spectrum", "method": {"name": "harmonic phonons by finite displacements in r²SCAN+U", "program": "The DFT code for the forces and phonopy 4.13 for the interpolation, with our own scripts for the force constants and sums", "known_error": "In our tests of r²SCAN on magnetic insulators, mostly with a U, the highest optical frequency at Γ, without any longitudinal shift, was typically 1% from the measured one and at worst 35% (17 crystals), and the entropy, which lacks the spins' part, up to 22% too low (4)."}, "notes": ["The force constants are from frozen waves at 6 distinct wavevectors, on a superlattice that is at least 11 Å across.", "The LO–TO splitting is from Born charges and ε∞ found by perturbation theory with PBEsol+U, on the crystal as relaxed in PBEsol+U, with a U of 4.38 eV on Mo, so the longitudinal modes and the highest frequency are less sure than the rest.", "The sums over the modes are given whether or not the crystal survives to each temperature, and leave out anharmonicity, thermal expansion and the spins' part.", "An instability between the calculated wavevectors could be missed, as could a weak one to a uniform strain.", "The Debye temperature is that of a Debye spectrum with the same mean frequency, and can lie far from the usual one, which rests on the sound waves.", "Wavevectors q are in the reciprocal axes of the conventional cell. After ≡ comes the shortest equivalent one.", "The remaining notes are on the crystal's structure and ground state.", "The gap in r²SCAN+U may be too narrow, but a U on Mo or W can also open a gap in a crystal that is really a metal.", "r²SCAN+U can choose the wrong magnetic order, or give one to a crystal that really has none."], "caution": "Some of these results are doubtful; see the notes after them.", "structure": {"cell": {"a": 6.908, "b": 9.26, "c": 7.365, "beta": 114.06}, "sites": [["Sr", "4e", 0, 0.3316, 0.25], ["Ge", "4e", 0, 0.6861, 0.25], ["Mo", "4a", 0, 0, 0], ["O", "4e", 0, 0.0599, 0.25], ["O", "8f", 0.1027, 0.2111, 0.609], ["O", "8f", 0.188, 0.4335, 0.9153]], "relaxed_in": "r²SCAN+U (U = 2.7 eV on Mo)", "starting_structure": "a calculated one from the Alexandria database"}, "values": {"has_imaginary_modes": false, "highest_frequency_cm-1": 831, "optical_frequencies_at_gamma_cm-1": [62, 83, 98, 130, 133, 141, 146, 163, 189, 191, 204, 210, 210, 227, 248, 250, 276, 280, 284, 292, 303, 306, 308, 312, 351, 353, 366, 394, 398, 402, 426, 442, 448, 449, 458, 584, 611, 682, 701, 702, 717, 727, 748, 793, 814], "frequencies_at_zone_boundary_cm-1": {"q = (1/2, 1/2, 0)": [48, 74, 76, 107, 115, 121, 124, 148, 150, 155, 160, 175, 184, 194, 206, 206, 225, 235, 240, 252, 270, 286, 292, 300, 307, 330, 332, 345, 351, 378, 396, 398, 422, 423, 437, 442, 461, 501, 583, 611, 684, 708, 709, 721, 736, 800, 804, 819], "q = (1, 0, 0) ≡ (0, 1, 0)": [53, 57, 91, 112, 119, 120, 128, 137, 142, 154, 164, 191, 200, 211, 214, 223, 232, 235, 241, 251, 253, 266, 278, 298, 311, 324, 332, 340, 358, 368, 393, 417, 418, 425, 437, 456, 462, 478, 582, 609, 692, 710, 718, 719, 732, 781, 798, 831], "q = (1/2, 1/2, 1/2)": [53, 79, 99, 101, 108, 122, 134, 141, 156, 156, 166, 179, 201, 218, 220, 223, 223, 235, 242, 259, 263, 290, 296, 300, 313, 323, 336, 339, 359, 362, 369, 404, 410, 418, 439, 441, 465, 492, 672, 673, 695, 708, 718, 733, 736, 763, 803, 808], "q = (0, 0, 1/2)": [61, 61, 76, 76, 107, 107, 131, 131, 159, 159, 188, 188, 202, 202, 213, 213, 230, 230, 244, 244, 290, 290, 306, 306, 315, 315, 345, 345, 363, 363, 398, 398, 416, 416, 435, 435, 467, 467, 679, 679, 695, 695, 722, 722, 749, 749, 804, 804], "q = (1, 0, 1/2) ≡ (0, 1, 1/2)": [76, 76, 110, 110, 117, 117, 144, 144, 150, 150, 187, 187, 203, 203, 214, 214, 238, 238, 243, 243, 270, 270, 298, 298, 307, 307, 348, 348, 365, 365, 387, 387, 425, 425, 437, 437, 468, 468, 675, 675, 702, 702, 725, 725, 754, 754, 803, 803]}, "dispersion_cm-1": {"(ζ, 0, 0)": {"ζ = 0": [0, 0, 0, 62, 84, 98, 130, 133, 142, 146, 173, 189, 191, 204, 210, 213, 227, 248, 250, 276, 280, 284, 298, 306, 308, 312, 351, 353, 360, 375, 394, 398, 402, 426, 442, 448, 458, 486, 584, 611, 701, 702, 713, 727, 748, 793, 803, 814], "ζ = 1/2*": [59, 66, 76, 96, 98, 134, 140, 141, 143, 153, 168, 169, 192, 200, 205, 215, 218, 223, 238, 268, 273, 283, 291, 300, 304, 325, 332, 345, 352, 371, 389, 392, 422, 423, 436, 458, 472, 490, 583, 611, 686, 704, 717, 723, 731, 794, 812, 819], "ζ = 1": [53, 57, 91, 112, 119, 120, 128, 137, 142, 154, 164, 191, 200, 211, 214, 223, 232, 235, 241, 251, 253, 266, 278, 298, 311, 324, 332, 340, 358, 368, 393, 417, 418, 425, 437, 456, 462, 478, 582, 609, 692, 710, 718, 719, 732, 781, 798, 831]}, "(0, ζ, 0)": {"ζ = 0": [0, 0, 0, 62, 83, 98, 130, 135, 141, 146, 163, 191, 193, 204, 210, 210, 227, 250, 263, 277, 280, 284, 292, 303, 306, 312, 333, 353, 366, 376, 394, 398, 402, 441, 448, 449, 458, 481, 584, 611, 682, 702, 717, 727, 748, 782, 803, 814], "ζ = 1/2*": [13, 56, 68, 86, 121, 123, 126, 131, 149, 149, 166, 169, 175, 213, 217, 217, 224, 243, 254, 254, 276, 277, 285, 298, 307, 328, 332, 357, 367, 370, 385, 410, 415, 422, 427, 465, 466, 480, 582, 611, 688, 705, 713, 721, 744, 782, 798, 826], "ζ = 1": [53, 57, 91, 112, 119, 120, 128, 137, 142, 154, 164, 191, 200, 211, 214, 223, 232, 235, 241, 251, 253, 266, 278, 298, 311, 324, 332, 340, 358, 368, 393, 417, 418, 425, 437, 456, 462, 478, 582, 609, 692, 710, 718, 719, 732, 781, 798, 831]}, "(0, 0, ζ)": {"ζ = 0": [0, 0, 0, 62, 89, 98, 130, 133, 142, 146, 167, 189, 191, 204, 210, 213, 227, 248, 250, 276, 280, 284, 303, 306, 308, 312, 326, 351, 353, 388, 394, 398, 402, 426, 442, 448, 449, 458, 611, 664, 689, 701, 702, 727, 748, 752, 793, 814], "ζ = 1/4*": [29, 48, 70, 70, 100, 110, 118, 128, 154, 156, 175, 189, 197, 201, 207, 215, 225, 246, 248, 256, 285, 289, 301, 303, 318, 320, 327, 349, 354, 386, 396, 400, 401, 423, 438, 438, 457, 468, 643, 673, 692, 695, 712, 725, 746, 755, 798, 810], "ζ = 1/2": [61, 61, 76, 76, 107, 107, 131, 131, 159, 159, 188, 188, 202, 202, 213, 213, 230, 230, 244, 244, 290, 290, 306, 306, 315, 315, 345, 345, 363, 363, 398, 398, 416, 416, 435, 435, 467, 467, 679, 679, 695, 695, 722, 722, 749, 749, 804, 804]}}, "density_of_states": {"bin_width_cm-1": 50, "percent_of_modes": [1, 7, 11, 9, 12, 9, 9, 7, 9, 5, 0, 1, 2, 4, 8, 3, 3]}, "mean_frequency_cm-1": 357, "mean_frequency_by_element_cm-1": {"Sr": 133, "Ge": 300, "Mo": 247, "O": 435}, "debye_temperature_of_the_mean_frequency_K": 685, "widest_gap_cm-1": 81, "branch_groups": [{"branches": 38, "range_cm-1": [0, 501], "kinetic_energy_percent": {"O": 55, "Sr": 16, "Mo": 15, "Ge": 14}}, {"branches": 10, "range_cm-1": [582, 831], "kinetic_energy_percent": {"O": 90}}], "zero_point_energy_meV_per_atom": 66.4, "vibrational_free_energy_meV_per_atom": {"50 K": 66, "100 K": 65, "200 K": 55, "298 K": 38, "600 K": -50, "1000 K": -223}, "vibrational_entropy_J_per_K_mol_atoms": {"50 K": 1.4, "100 K": 5.1, "200 K": 13.2, "298 K": 20.1, "600 K": 35.1, "1000 K": 47.2}, "isochoric_heat_capacity_J_per_K_mol_atoms": {"50 K": 3.0, "100 K": 8.2, "200 K": 15.4, "298 K": 19.1, "600 K": 23.1, "1000 K": 24.2}, "isochoric_specific_heat_at_298_K_J_per_g_K": 0.454, "mean_on_site_force_constant_N_per_m": {"Sr": 114, "Ge": 559, "Mo": 437, "O": 221}, "rms_displacement_along_one_axis_at_298_K_Å": null, "rms_displacement_along_one_axis_at_0_K_Å": null, "rms_displacement_by_axis_at_298_K_Å": null}, "ground_state": {"method": "r²SCAN+U", "program": "dft", "energy_above_hull_meV_per_atom": 0, "magnetic_order": "antiferromagnetic"}, "notes_on_the_results": {"notes": ["No mode is imaginary at the wavevectors that were calculated. Between them the interpolation dips to 11i cm⁻¹ in a few modes, which is probably its own error. Calculated directly at q = (0, 1/3, 0), where it gave 11i, the lowest mode is 15 cm⁻¹.", "The optical frequencies at Γ are without the shift of the longitudinal modes, which takes none above the highest.", "The zone's boundary is listed only where a wave doubles the cell. The softest mode there has 64% of its kinetic energy on Sr, 16% on Mo and 12% on O, and moves the atoms mostly along c. Sr moves furthest.", "The displacements are unsettled and may be far off, and the sums at 50 to 200 K are less sure than the rest, since they rest on the longest waves, which the interpolation makes too soft.", "The forces are those of its calculated antiferromagnetic order at 0 K.", "The dispersion's lines are in the reciprocal axes of the conventional cell, and run from Γ up to the wave that doubles the primitive cell. A point with * is interpolated, which is least sure for the lowest branches, and can make a real mode imaginary. At ζ = 0 the longitudinal modes have their shift for that direction. Here the interpolation may well make the lowest modes too soft."]}, "run_times": {"this_property": ["r²SCAN+U single point, 137 runs (spin-polarised): from 25 s (32 atoms, 64 k-points) to 9.6 min (96 atoms, 20 k-points) on 16 vCPUs, summing to 4.6 h.", "PBEsol+U single point, 2 runs (32 atoms, 24 k-points, spin-polarised): 32 to 39 s each on 4 vCPUs (Intel Xeon).", "PBEsol+U single point (32 atoms, 90 k-points, spin-polarised): 32 s on 16 vCPUs (Intel Xeon).", "PBEsol+U search for the lowest filling of the orbitals (32 atoms, 8 k-points, spin-polarised, light settings): 3.3 min on 4 vCPUs (Intel Xeon).", "PBEsol+U relaxation, 2 runs (32 atoms, spin-polarised, 5 steps): 19 s (24 k-points) and 29 s (90 k-points) on 16 vCPUs.", "PBEsol+U single point with band energies, 4 runs (32 atoms, 90 k-points, spin-polarised): from 29 s (bands at 10 k-points) to 96 s (bands at 71 k-points) on 16 vCPUs, summing to 3.7 min.", "PBEsol+U DFPT permittivity and Born charges with their ground state (32 atoms, 60 k-points, further k-points of its own for the field's response, spin-polarised): 9.0 min on 16 vCPUs (Intel Xeon).", "phonopy, phonon spectrum and thermal properties from given force constants (16 atoms): 5 s on 4 vCPUs (AMD EPYC).", "phonopy, phonon density of states from given force constants (16 atoms): 3 s on 4 vCPUs (AMD EPYC).", "phonopy, phonon dispersion from given force constants (16 atoms): 1 s on 4 vCPUs (AMD EPYC).", "Together these used 77 vCPU-hours."]}}